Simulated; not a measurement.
{"series": "Responses to fields and strains: GaN with n Sc on cation sites, in a cell of 48 formula units, with the dopants in quasi-random arrangement 4, stress-free", "what_changes": "the number n", "about": "These values are gathered from the members' own records, and the series may have further members that aren't given here. A pair of members is compared in the methods that have both. The methods disagree on it if two put it in opposite orders, each by more than any stated margin, and it's otherwise too close to tell if one is within that margin. Signs are counted likewise. A percentage is null where the mean size is within the margin. Agreement between methods doesn't show that they're right.", "quantities": [{"quantity": "the wurtzite phase's static permittivity along c", "methods_and_checks": ["DFT, for one domain at 0 K, from structures that the learned potential PET-MAD proposed. Each functional has its own relaxations. Against measurements, the static permittivity of stress-free cells in r²SCAN+rVV10 had errors of +0 to +1% (2 values) in GaN."], "members": [{"member": "n = 0 (Ga48N48)", "r²SCAN+rVV10": 10.54, "r²SCAN": 10.63, "PBEsol": 11.19, "LDA": 10.7, "HSE06": 10.28}, {"member": "n = 8 (Ga40Sc8N48)", "r²SCAN+rVV10": 11.7, "r²SCAN": 11.79, "PBEsol": 12.37, "LDA": 11.94, "HSE06": 11.39}, {"member": "n = 12 (Ga36Sc12N48)", "r²SCAN+rVV10": 12.29, "r²SCAN": 12.37, "PBEsol": 12.99, "LDA": 12.58, "HSE06": 11.95}, {"member": "n = 16 (Ga32Sc16N48)", "r²SCAN+rVV10": 13.25, "r²SCAN": 13.26, "PBEsol": 13.98, "LDA": 13.65, "HSE06": 12.78}, {"member": "n = 20 (Ga28Sc20N48)", "r²SCAN+rVV10": 14.43, "r²SCAN": 14.35, "PBEsol": 15.22, "LDA": 14.98, "HSE06": 13.8}, {"member": "n = 24 (Ga24Sc24N48)", "r²SCAN+rVV10": 16.53, "r²SCAN": 16.12, "PBEsol": 17.69, "LDA": 18.1, "HSE06": 15.41}], "agreement": {"margin": 0.05, "all methods": {"on_each_member's_sign": {"agree": 6, "disagree": 0}, "on_each_pair's_order": {"agree": 15, "disagree": 0}}, "r²SCAN against r²SCAN+rVV10": {"on_each_member's_sign": {"agree": 6, "disagree": 0}, "on_each_pair's_order": {"agree": 15, "disagree": 0}, "mean_difference": -0.0367, "mean_absolute_difference_as_percent_of_the_mean_size": 1.0, "mean_absolute_difference_in_changes_between_members_as_percent_of_their_mean_size": 7.9}, "PBEsol against r²SCAN+rVV10": {"on_each_member's_sign": {"agree": 6, "disagree": 0}, "on_each_pair's_order": {"agree": 15, "disagree": 0}, "mean_difference": 0.783, "mean_absolute_difference_as_percent_of_the_mean_size": 6.0, "mean_absolute_difference_in_changes_between_members_as_percent_of_their_mean_size": 7.5}, "LDA against r²SCAN+rVV10": {"on_each_member's_sign": {"agree": 6, "disagree": 0}, "on_each_pair's_order": {"agree": 15, "disagree": 0}, "mean_difference": 0.535, "mean_absolute_difference_as_percent_of_the_mean_size": 4.1, "mean_absolute_difference_in_changes_between_members_as_percent_of_their_mean_size": 20.7}, "HSE06 against r²SCAN+rVV10": {"on_each_member's_sign": {"agree": 6, "disagree": 0}, "on_each_pair's_order": {"agree": 15, "disagree": 0}, "mean_difference": -0.522, "mean_absolute_difference_as_percent_of_the_mean_size": 4.0, "mean_absolute_difference_in_changes_between_members_as_percent_of_their_mean_size": 13.8}}}, {"quantity": "the wurtzite phase's e33, in C/m²", "methods_and_checks": ["DFT, for one domain at 0 K, from structures that the learned potential PET-MAD proposed. Each functional has its own relaxations. This quantity wasn't checked against measurements in GaN."], "members": [{"member": "n = 0 (Ga48N48)", "r²SCAN+rVV10": 0.79, "r²SCAN": 0.73, "PBEsol": 0.75, "LDA": 0.81, "HSE06": 0.77}, {"member": "n = 8 (Ga40Sc8N48)", "r²SCAN+rVV10": 1.2, "r²SCAN": 1.12, "PBEsol": 1.15, "LDA": 1.23, "HSE06": 1.16}, {"member": "n = 12 (Ga36Sc12N48)", "r²SCAN+rVV10": 1.41, "r²SCAN": 1.32, "PBEsol": 1.36, "LDA": 1.45, "HSE06": 1.35}, {"member": "n = 16 (Ga32Sc16N48)", "r²SCAN+rVV10": 1.81, "r²SCAN": 1.69, "PBEsol": 1.76, "LDA": 1.89, "HSE06": 1.7}, {"member": "n = 20 (Ga28Sc20N48)", "r²SCAN+rVV10": 2.27, "r²SCAN": 2.11, "PBEsol": 2.24, "LDA": 2.43, "HSE06": 2.1}, {"member": "n = 24 (Ga24Sc24N48)", "r²SCAN+rVV10": 3.03, "r²SCAN": 2.78, "PBEsol": 3.11, "LDA": 3.45, "HSE06": 2.75}], "agreement": {"margin": 0.015, "all methods": {"on_each_member's_sign": {"agree": 6, "disagree": 0}, "on_each_pair's_order": {"agree": 15, "disagree": 0}}, "r²SCAN against r²SCAN+rVV10": {"on_each_member's_sign": {"agree": 6, "disagree": 0}, "on_each_pair's_order": {"agree": 15, "disagree": 0}, "mean_difference": -0.127, "mean_absolute_difference_as_percent_of_the_mean_size": 7.2, "mean_absolute_difference_in_changes_between_members_as_percent_of_their_mean_size": 8.2}, "PBEsol against r²SCAN+rVV10": {"on_each_member's_sign": {"agree": 6, "disagree": 0}, "on_each_pair's_order": {"agree": 15, "disagree": 0}, "mean_difference": -0.0233, "mean_absolute_difference_as_percent_of_the_mean_size": 2.9, "mean_absolute_difference_in_changes_between_members_as_percent_of_their_mean_size": 4.9}, "LDA against r²SCAN+rVV10": {"on_each_member's_sign": {"agree": 6, "disagree": 0}, "on_each_pair's_order": {"agree": 15, "disagree": 0}, "mean_difference": 0.125, "mean_absolute_difference_as_percent_of_the_mean_size": 7.1, "mean_absolute_difference_in_changes_between_members_as_percent_of_their_mean_size": 16.4}, "HSE06 against r²SCAN+rVV10": {"on_each_member's_sign": {"agree": 6, "disagree": 0}, "on_each_pair's_order": {"agree": 15, "disagree": 0}, "mean_difference": -0.113, "mean_absolute_difference_as_percent_of_the_mean_size": 6.5, "mean_absolute_difference_in_changes_between_members_as_percent_of_their_mean_size": 11.7}}}, {"quantity": "the wurtzite phase's d33 with its plane clamped, in pm/V", "methods_and_checks": ["DFT, for one domain at 0 K, from structures that the learned potential PET-MAD proposed. Each functional has its own relaxations. This quantity wasn't checked against measurements in GaN."], "members": [{"member": "n = 0 (Ga48N48)", "r²SCAN+rVV10": 1.96, "r²SCAN": 1.82, "PBEsol": 1.96, "LDA": 1.98, "HSE06": 1.92}, {"member": "n = 8 (Ga40Sc8N48)", "r²SCAN+rVV10": 3.91, "r²SCAN": 3.67, "PBEsol": 3.93, "LDA": 3.97, "HSE06": 3.74}, {"member": "n = 12 (Ga36Sc12N48)", "r²SCAN+rVV10": 5.14, "r²SCAN": 4.82, "PBEsol": 5.2, "LDA": 5.25, "HSE06": 4.86}, {"member": "n = 16 (Ga32Sc16N48)", "r²SCAN+rVV10": 7.83, "r²SCAN": 7.22, "PBEsol": 7.99, "LDA": 8.25, "HSE06": 7.15}, {"member": "n = 20 (Ga28Sc20N48)", "r²SCAN+rVV10": 12.27, "r²SCAN": 11.05, "PBEsol": 12.74, "LDA": 13.63, "HSE06": 10.8}, {"member": "n = 24 (Ga24Sc24N48)", "r²SCAN+rVV10": 21.29, "r²SCAN": 18.82, "PBEsol": 23.86, "LDA": 25.94, "HSE06": 18.27}], "agreement": {"margin": 0.05, "all methods": {"on_each_member's_sign": {"agree": 6, "disagree": 0}, "on_each_pair's_order": {"agree": 15, "disagree": 0}}, "r²SCAN against r²SCAN+rVV10": {"on_each_member's_sign": {"agree": 6, "disagree": 0}, "on_each_pair's_order": {"agree": 15, "disagree": 0}, "mean_difference": -0.833, "mean_absolute_difference_as_percent_of_the_mean_size": 9.5, "mean_absolute_difference_in_changes_between_members_as_percent_of_their_mean_size": 12.0}, "PBEsol against r²SCAN+rVV10": {"on_each_member's_sign": {"agree": 6, "disagree": 0}, "on_each_pair's_order": {"agree": 15, "disagree": 0}, "mean_difference": 0.547, "mean_absolute_difference_as_percent_of_the_mean_size": 6.3, "mean_absolute_difference_in_changes_between_members_as_percent_of_their_mean_size": 11.5}, "LDA against r²SCAN+rVV10": {"on_each_member's_sign": {"agree": 6, "disagree": 0}, "on_each_pair's_order": {"agree": 15, "disagree": 0}, "mean_difference": 1.1, "mean_absolute_difference_as_percent_of_the_mean_size": 12.6, "mean_absolute_difference_in_changes_between_members_as_percent_of_their_mean_size": 22.0}, "HSE06 against r²SCAN+rVV10": {"on_each_member's_sign": {"agree": 6, "disagree": 0}, "on_each_pair's_order": {"agree": 15, "disagree": 0}, "mean_difference": -0.943, "mean_absolute_difference_as_percent_of_the_mean_size": 10.8, "mean_absolute_difference_in_changes_between_members_as_percent_of_their_mean_size": 15.4}}}, {"quantity": "the wurtzite phase's thickness coupling kt², in %", "methods_and_checks": ["DFT, for one domain at 0 K, from structures that the learned potential PET-MAD proposed. Each functional has its own relaxations. This quantity wasn't checked against measurements in GaN."], "members": [{"member": "n = 0 (Ga48N48)", "r²SCAN+rVV10": 1.6, "r²SCAN": 1.4, "PBEsol": 1.5, "LDA": 1.7, "HSE06": 1.6}, {"member": "n = 8 (Ga40Sc8N48)", "r²SCAN+rVV10": 4.3, "r²SCAN": 3.8, "PBEsol": 4.0, "LDA": 4.4, "HSE06": 4.1}, {"member": "n = 12 (Ga36Sc12N48)", "r²SCAN+rVV10": 6.2, "r²SCAN": 5.5, "PBEsol": 5.8, "LDA": 6.4, "HSE06": 5.9}, {"member": "n = 16 (Ga32Sc16N48)", "r²SCAN+rVV10": 10.8, "r²SCAN": 9.4, "PBEsol": 10.2, "LDA": 11.4, "HSE06": 9.7}, {"member": "n = 20 (Ga28Sc20N48)", "r²SCAN+rVV10": 17.9, "r²SCAN": 15.5, "PBEsol": 17.5, "LDA": 20.0, "HSE06": 15.7}, {"member": "n = 24 (Ga24Sc24N48)", "r²SCAN+rVV10": 30.6, "r²SCAN": 26.8, "PBEsol": 32.1, "LDA": 35.8, "HSE06": 26.9}], "agreement": {"margin": 0.15, "all methods": {"on_each_member's_sign": {"agree": 6, "disagree": 0}, "on_each_pair's_order": {"agree": 15, "disagree": 0}}, "r²SCAN against r²SCAN+rVV10": {"on_each_member's_sign": {"agree": 6, "disagree": 0}, "on_each_pair's_order": {"agree": 15, "disagree": 0}, "mean_difference": -1.5, "mean_absolute_difference_as_percent_of_the_mean_size": 12.6, "mean_absolute_difference_in_changes_between_members_as_percent_of_their_mean_size": 12.8}, "PBEsol against r²SCAN+rVV10": {"on_each_member's_sign": {"agree": 6, "disagree": 0}, "on_each_pair's_order": {"agree": 15, "disagree": 0}, "mean_difference": -0.05, "mean_absolute_difference_as_percent_of_the_mean_size": 4.6, "mean_absolute_difference_in_changes_between_members_as_percent_of_their_mean_size": 6.0}, "LDA against r²SCAN+rVV10": {"on_each_member's_sign": {"agree": 6, "disagree": 0}, "on_each_pair's_order": {"agree": 15, "disagree": 0}, "mean_difference": 1.38, "mean_absolute_difference_as_percent_of_the_mean_size": 11.6, "mean_absolute_difference_in_changes_between_members_as_percent_of_their_mean_size": 16.8}, "HSE06 against r²SCAN+rVV10": {"on_each_member's_sign": {"agree": 6, "disagree": 0}, "on_each_pair's_order": {"agree": 15, "disagree": 0}, "mean_difference": -1.25, "mean_absolute_difference_as_percent_of_the_mean_size": 10.5, "mean_absolute_difference_in_changes_between_members_as_percent_of_their_mean_size": 13.3}}}, {"quantity": "the wurtzite phase's C33, in GPa", "methods_and_checks": ["DFT, for one domain at 0 K, from structures that the learned potential PET-MAD proposed. Each functional has its own relaxations. Against measurements, the stiffness of stress-free cells in r²SCAN+rVV10 had errors of −2 to +5% (5 values) in GaN."], "members": [{"member": "n = 0 (Ga48N48)", "r²SCAN+rVV10": 404.0, "r²SCAN": 399.0, "PBEsol": 382.0, "LDA": 409.0, "HSE06": 401.0}, {"member": "n = 8 (Ga40Sc8N48)", "r²SCAN+rVV10": 308.0, "r²SCAN": 306.0, "PBEsol": 293.0, "LDA": 310.0, "HSE06": 310.0}, {"member": "n = 12 (Ga36Sc12N48)", "r²SCAN+rVV10": 275.0, "r²SCAN": 275.0, "PBEsol": 262.0, "LDA": 276.0, "HSE06": 278.0}, {"member": "n = 16 (Ga32Sc16N48)", "r²SCAN+rVV10": 231.0, "r²SCAN": 234.0, "PBEsol": 220.0, "LDA": 229.0, "HSE06": 237.0}, {"member": "n = 20 (Ga28Sc20N48)", "r²SCAN+rVV10": 185.0, "r²SCAN": 191.0, "PBEsol": 176.0, "LDA": 179.0, "HSE06": 195.0}, {"member": "n = 24 (Ga24Sc24N48)", "r²SCAN+rVV10": 142.0, "r²SCAN": 148.0, "PBEsol": 130.0, "LDA": 133.0, "HSE06": 151.0}], "agreement": {"margin": 1.5, "all methods": {"on_each_member's_sign": {"agree": 6, "disagree": 0}, "on_each_pair's_order": {"agree": 15, "disagree": 0}}, "r²SCAN against r²SCAN+rVV10": {"on_each_member's_sign": {"agree": 6, "disagree": 0}, "on_each_pair's_order": {"agree": 15, "disagree": 0}, "mean_difference": 1.33, "mean_absolute_difference_as_percent_of_the_mean_size": 1.4, "mean_absolute_difference_in_changes_between_members_as_percent_of_their_mean_size": 4.8}, "PBEsol against r²SCAN+rVV10": {"on_each_member's_sign": {"agree": 6, "disagree": 0}, "on_each_pair's_order": {"agree": 15, "disagree": 0}, "mean_difference": -13.7, "mean_absolute_difference_as_percent_of_the_mean_size": 5.3, "mean_absolute_difference_in_changes_between_members_as_percent_of_their_mean_size": 4.5}, "LDA against r²SCAN+rVV10": {"on_each_member's_sign": {"agree": 6, "disagree": 0}, "on_each_pair's_order": {"agree": 15, "disagree": 0}, "mean_difference": -1.5, "mean_absolute_difference_as_percent_of_the_mean_size": 1.6, "mean_absolute_difference_in_changes_between_members_as_percent_of_their_mean_size": 5.6}, "HSE06 against r²SCAN+rVV10": {"on_each_member's_sign": {"agree": 6, "disagree": 0}, "on_each_pair's_order": {"agree": 15, "disagree": 0}, "mean_difference": 4.5, "mean_absolute_difference_as_percent_of_the_mean_size": 2.1, "mean_absolute_difference_in_changes_between_members_as_percent_of_their_mean_size": 5.2}}}]}